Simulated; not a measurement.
{"formula": "RbUSe2", "space_group": "P6_3/mmc", "property": "band gap", "method": {"name": "HSE06, without phonons or spin–orbit coupling", "program": "dft", "known_error": "We have no test on such magnets, and in our tests on four magnetic dioxides of actinides HSE06 missed the measured gap by 0.3 eV on average."}, "notes": ["HSE06 with spin–orbit coupling isn't set up here for magnets.", "Spin–orbit coupling, which is left out, splits a partly filled f shell, and may change this gap markedly.", "The remaining notes are on the crystal's structure and ground state.", "A partly filled 5f shell has several states in r²SCAN, and a calculation can end in one that is up to 0.1 eV per atom above the lowest, with another gap and another ranking of the magnetic orders.", "The ground state's moments on uranium are the spins alone, without the orbital moments that spin–orbit coupling brings. The real moments on uranium, and their order, may be quite different, or they may vanish.", "r²SCAN puts the filled 5f levels of uranium too high and the empty ones too low, which can close a gap, and then makes its magnetic order unreliable.", "r²SCAN+rVV10 can give a metal moments that are too large, or that the real one lacks, and can choose the wrong order."], "caution": "Some of these results are doubtful; see the notes after them.", "values": {"band_gap_eV": 0.75, "gap_type": "direct", "valence_top_at": "M", "conduction_bottom_at": "M", "least_direct_gap_eV": 0.75, "band_gap_with_spin_orbit_eV": null}, "structure": {"cell": {"a": 4.28, "c": 15.996}, "sites": [["Rb", "2c", "1/3", "2/3", 0.25], ["U", "2a", 0, 0, 0], ["Se", "4f", "1/3", "2/3", 0.6021]], "relaxed_in": "r²SCAN+rVV10", "starting_structure": "a calculated one from the Alexandria database"}, "ground_state": {"method": "r²SCAN+rVV10", "program": "dft", "energy_above_hull_meV_per_atom": 0, "band_gap_eV": 0.0, "band_gap_with_spin_orbit_eV": 0.0, "magnetic_order": "ferromagnetic", "kind_of_order_is_decided_in_this_method": false}, "notes_on_the_results": {"notes": ["Both edges belong to the majority spin.", "HSE06's state is the lower of two that were found with the d or f orbitals filled differently, by 129 meV per atom.", "The structure was relaxed as a metal's, since r²SCAN+rVV10 leaves it no gap.", "The remaining notes are on the crystal's structure and ground state.", "The magnetic order is undecided, since the lowest states are too close to rank with confidence.", "The ground state's bands, in r²SCAN+rVV10, touch or overlap only slightly, and that functional can close a real gap.", "Spin–orbit coupling takes the ground state's density of states at the Fermi level from 0.09 to 0.20 per eV per atom."]}, "run_times": {"this_property": ["HSE06 single point with band energies (8 atoms, 98 k-points, bands at 6 k-points, spin-polarised): 5.7 min on 16 vCPUs (AMD EPYC).", "HSE06 single point with band energies, 2 runs (8 atoms, 98 k-points, spin-polarised): 4.2 min (bands at 6 k-points) and 5.7 min (bands at 10 k-points) on 32 vCPUs (Intel Xeon).", "PBEsol+U single point, 2 runs (8 atoms, 16 k-points, spin-polarised): 11 to 67 s each on 4 vCPUs (Intel Xeon).", "PBEsol+U search for the lowest filling of the orbitals (8 atoms, 16 k-points, spin-polarised, light settings): 66 s on 4 vCPUs (Intel Xeon).", "Together these used 6.9 vCPU-hours."]}}